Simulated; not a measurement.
{"formula": "Rb3CeF7", "space_group": "Cm", "property": "relaxed structure and formation energy", "method": {"name": "r²SCAN", "program": "dft", "known_error": "On oxides and halides in our tests, it missed measured formation enthalpies by 0.07 eV per atom and volumes by 1% on average. Its competing phases and elements may have used any of our builds. Put on one zero, their energies agreed within 0.13 meV per atom in nine of ten, but about one magnetic run in fifty ended in another state."}, "notes": ["A learned potential took the relaxation's first steps, and DFT finished it. No distortion of lower symmetry was looked for, except any that an order of spins or orbitals brings, so the crystal may be unstable against one.", "The hull is built from a list of measured and predicted phases of these elements, in the same method. Most of those were relaxed by a learned potential and then loosely by DFT, which in a few left the potential's cell as it was.", "A label such as Rb1 counts that element's sites, in the structure's order.", "The formation energy is relative to bcc Rb, fcc Ce and F₂ molecules.", "Our list of phases has no other structure of this formula, so none was compared.", "The gap of a halide in r²SCAN is typically 25 to 35% too narrow, by our tests."], "values": {"formation_energy_eV_per_atom": -3.498, "energy_above_hull_meV_per_atom": 6, "cohesive_energy_eV_per_atom": 4.62, "band_gap_eV": 3.34, "gap_is_direct": true, "least_direct_gap_eV": 3.34, "density_g_per_cm3": 3.75, "volume_Å3_per_atom": 21.3, "magnetic_order": "none", "dimensions_of_bonding": 3, "is_polar": true, "nearest_neighbours_Å": {"Ce–F": 2.22, "Rb–F": 2.74}, "neighbours": {"Rb1": "7 F at 2.74 to 3.07 Å", "Rb2": "7 F at 2.74 to 2.97 Å", "Ce": "7 F (2 at 2.22, 4 at 2.23 and 1 at 2.25 Å)", "F1, F2, F3 and F5": "1 Ce at 2.23 to 2.25 Å and 3 Rb at 2.74 to 2.93 Å", "F4": "1 Ce at 2.22 Å and 3 Rb (1 at 2.87, 1 at 2.97 and 1 at 3.07 Å)"}, "lowest_mixture_of_other_formulas": [{"formula": "Rb2CeF6", "space_group": "C2/c", "share_of_atoms": 0.545, "formation_energy_eV_per_atom": -3.639, "structure_is_by_analogy": true}, {"formula": "Rb5CeF9", "space_group": "Cmc2_1", "share_of_atoms": 0.455, "formation_energy_eV_per_atom": -3.343, "structure_is_by_analogy": true}], "energy_above_that_mixture_meV_per_atom": 6}, "structure": {"cell": {"a": 9.018, "b": 8.588, "c": 7.345, "beta": 124.54}, "sites": [["Rb", "2a", 0, 0, 0], ["Rb", "4b", 0.0035, 0.2648, 0.5138], ["Ce", "2a", 0.4556, 0, 0.9792], ["F", "2a", 0.1523, 0, 0.7618], ["F", "2a", 0.366, 0, 0.2068], ["F", "2a", 0.6357, 0, 0.8621], ["F", "4b", 0.1308, 0.3197, 0.2251], ["F", "4b", 0.3726, 0.2152, 0.7746]], "relaxed_in": "r²SCAN", "before_relaxation": {"source": "a calculated one from the Alexandria database", "space_group": "Cm", "cell": {"a": 9.088, "b": 8.781, "c": 7.396, "beta": 124.33}, "sites": [["Rb", "2a", 0, 0, 0], ["Rb", "4b", 0.0044, 0.2649, 0.5176], ["Ce", "2a", 0.4609, 0, 0.9876], ["F", "2a", 0.1543, 0, 0.7597], ["F", "2a", 0.3659, 0, 0.2096], ["F", "2a", 0.6359, 0, 0.8639], ["F", "4b", 0.136, 0.3244, 0.2323], ["F", "4b", 0.3754, 0.214, 0.7849]]}}, "notes_on_the_results": {"notes": ["The relaxed crystal is itself among the listed phases, one built by analogy with a form of Na₃CeF₇.", "No moments survive from a start with parallel spins.", "The band gap is direct, at the zone-boundary point k = (0, 0, 0.5). The conduction bands are as low at the zone-boundary point k = (0, 1, 0), to within 0.01 eV. Here k is in the reciprocal axes of the conventional cell."]}, "run_times": {"relaxation_and_ground_state": ["The learned potential PET-MAD, first guess at the structure, which DFT may not use (11 atoms): 19 s on 4 vCPUs (AMD EPYC).", "r²SCAN single point, 2 runs (11 atoms): 28 s (36 k-points, spin-polarised) and 47 s (180 k-points) on 4 vCPUs (Intel Xeon).", "r²SCAN relaxation (11 atoms, 36 k-points, 5 steps): 17 s on 4 vCPUs (Intel Xeon).", "r²SCAN single point with band energies (11 atoms, 36 k-points, bands at 107 k-points): 8 s on 16 vCPUs (AMD EPYC).", "r²SCAN single point with band energies (11 atoms, 36 k-points, bands at 41 k-points): 25 s on 4 vCPUs (Intel Xeon).", "Together these used 11 vCPU-minutes."]}}